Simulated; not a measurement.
{"formula": "RhAs2", "space_group": "P2_1/c", "property": "point defect", "of": {"defect": "Ge on As's site", "site": ["As", "4e", 0.1614, 0.1291, 0.8182]}, "method": {"name": "DD-RSH-CAM supercell at one k-point, with the atoms held where r²SCAN left them after a search in PBEsol, and corrected for its size", "program": "VASP 6.6.1, with our DFT code for the band gap and the permittivities, and pydefect 0.10.1 for the correction", "known_error": "Four deep acceptors' levels were 0.4 to 1.2 eV deeper than measured."}, "notes": ["Those differ slightly, which adds to the error of any difference between the runs, and can by itself fail a check.", "This method can miss carriers that trap themselves on low-spin Co in its oxides, so it may miss one on Rh here, and a shallow level may in truth be deep.", "Only the nearest neighbours are listed, so longer bonds may be left out.", "A shallow level's depth isn't the hybrid's own, since the model takes its mass and permittivity from the study in r²SCAN."], "caution": "Some of these results are doubtful; see the notes after them.", "values": {"host_band_gap_eV": 0.5, "stable_charges": [0, -1], "transition_levels": [{"charges": "0/-1", "above_valence_band_eV": 0.0, "below_conduction_band_eV": 0.5, "kind": "shallow acceptor"}]}, "structure": {"cell": {"a": 6.092, "b": 6.106, "c": 6.178, "beta": 114.17}, "sites": [["Rh", "4e", 0.2278, 0.0009, 0.2114], ["As", "4e", 0.1614, 0.1291, 0.8182], ["As", "4e", 0.3434, 0.6274, 0.1311]], "relaxed_in": "r²SCAN", "starting_structure": "a calculated one from the Materials Project"}, "ground_state": {"method": "r²SCAN", "program": "our DFT code", "energy_above_hull_meV_per_atom": 0, "magnetic_order": "none"}, "notes_on_the_results": {"notes": ["Charges from +1 to −1 were calculated, in a supercell of 72 atoms whose images lie 11.3 Å apart. There, at one mean-value k-point, away from Γ, VASP relaxed seven defect structures with PBEsol, and then, with r²SCAN, the best at each charge that the defect held. A relaxation stops, often at its first step in the second functional, once it is predicted to gain under 4 meV more in the first or 8 meV in the second, and that gain is counted. One that runs out of steps may have up to 50 meV left. The size correction (after Kumagai and Oba) uses a static permittivity of 28 to 30 by axis, from our DFT code's perturbation theory with r²SCAN. That functional gives this crystal a direct gap of only 0.54 eV, so the permittivity is a rough one, from a coarse k-mesh that avoids the points of high symmetry. Of two sites it is on the one that is lowest at a charge of −1, by 0.03 eV in PBEsol. Its other charges were started only there, and on another site its levels may differ.", "VASP then ran DD-RSH-CAM on two of the defect's structures and on the perfect cell, with the atoms held. Those are the states that were stable in r²SCAN or might become so, and the hybrid hasn't tested any other charge. The valence-band top is the perfect cell's highest level, moved by r²SCAN's step from its k-point to the true top, and the gap of 0.5 eV is DD-RSH-CAM's by our DFT code. DD-RSH-CAM's share of exact exchange falls from 100% at short range to 4% at long range, which is the inverse of the crystal's electronic permittivity, and is half way between at 0.3 Å. Where a band edge is made of d levels whose shell isn't full, DD-RSH-CAM's gap can be far too wide: by 1 to 3 eV in the monoxides from MnO to NiO (Liu et al., 2020, J. Phys.: Condens. Matter 32, 015502). In our tests it is 0.7 eV too wide in TiO₂, whose shell is empty, and in LiCoO₂, whose cobalt has no moment, it is 6.5 eV where HSE06 gives 4.2.", "As the Fermi level rises through the gap, the defect's charge goes from 0 to −1. (0/−1) is shallow: no deeper state of its hole was found, and a hydrogen-like model with a calculated band mass of 0.48 free-electron masses binds it by under 0.01 eV. No positive state was found to be stable in the gap.", "Counting from the valence-band top, the study from r²SCAN's energies, in HSE06's gap of 0.7 eV, has (0/−1) shallow, under 0.01 eV from the valence-band top by a hydrogen-like model.", "At a charge of −1, it has 3 Rh at 2.43 to 2.48 Å and 1 As at 2.47 Å, where As had 3 Rh at 2.43 Å and 1 As at 2.46 Å.", "In DD-RSH-CAM some of the charge is in a band at a charge of 0, so that state is left out.", "These further numbers aren't settled. A state at a charge of 0 isn't counted, since some of the charge is in a band. If it is counted, then by DD-RSH-CAM's own states, at 0 and −1, (0/−1) lies 0.04 eV above the valence-band top. The energy of so spread a hole depends on the cell. At its one k-point, the perfect crystal's highest filled level lies 0.18 eV below the valence-band top, and the hole gains up to 0.07 eV by exchange with itself.", "The remaining notes are on the crystal's structure and ground state.", "An estimate puts this formula's other structure higher. It rests on a stored DFT result in ABINIT's r²SCAN, shifted by a fit to the scale of our DFT code's r²SCAN. Only the shift depends on a structure that a learned potential relaxed.", "In r²SCAN, a gap as narrow as this crystal's is often half the real one, or less."]}, "run_times": {"this_property": ["Our DFT code, r²SCAN DFPT permittivity and Born charges with their ground state (12 atoms, 180 k-points, further k-points of its own for the field's response): 3.2 min on 16 vCPUs (AMD EPYC).", "Our DFT code, RPA@r²SCAN dielectric matrix at one q-point with its ground state (12 atoms, 4 k-points, 874 empty bands, 150 eV screening cutoff): 22 s on 16 vCPUs (AMD EPYC).", "Our DFT code, DD-RSH-CAM single point (12 atoms, 72 k-points): 3.0 min on 16 vCPUs (AMD EPYC).", "Our DFT code, DD-RSH-CAM's screened stand-in single point with band energies (12 atoms, 72 k-points, bands at 7 k-points): 4.4 min on 16 vCPUs (AMD EPYC).", "Our DFT code, r²SCAN single point (12 atoms, 48 k-points): 6 s on 4 vCPUs (AMD EPYC).", "Our DFT code, HSE06 single point with band energies (12 atoms, 72 k-points, bands at 7 k-points): 2.9 min on 16 vCPUs (AMD EPYC).", "Our DFT code, r²SCAN single point with band energies (12 atoms, 96 k-points, bands at 4 k-points): 9 s on 4 vCPUs (AMD EPYC).", "Our DFT code, r²SCAN DFPT permittivity and Born charges with their ground state (12 atoms, 40 k-points): 3.3 min on 16 vCPUs (AMD EPYC).", "Our DFT code, r²SCAN DFPT Γ-point phonons with their ground state (12 atoms, 40 k-points): 11 min on 16 vCPUs (AMD EPYC).", "pydefect, finite-size charge corrections, 8 runs: 2 to 3 s each on 4 vCPUs (AMD EPYC), summing to 22 s.", "Its runs, timed or not, include those on the perfect crystal, and the semilocal search for the defect's structures."]}}